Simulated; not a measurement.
{"film": "amorphous InGaZnO₄", "defect": "one added H", "series": "Added H atoms in amorphous InGaZnO₄, from site to site", "method": "Plane-wave PAW DFT in our DFT code, at the one k-point (¼, ¼, ¼) and at the film's own fixed lattice. r²SCAN found the structures, with the middle of a smooth cutoff at 330 eV in the searches and then at 540 eV. HSE06, DD-PBE0 and HISS are single points at those structures, at 510 eV. DD-PBE0 has 1/ε∞ = 0.276 of exact exchange, by the film's calculated ε∞, and HISS is a double range-separated hybrid. An even number of electrons was relaxed without spin, and then tested for a lower magnetic state in r²SCAN, but in the hybrids only at saddles with a narrow gap. \"HSE06, relaxed\" is no single point, but has each structure converged again in HSE06. At each charge DFT relaxed starting structures about the site, and for a full shell that stayed there a learned potential proposed more. The lowest form at the site was taken, which needn't be the lowest in the cell. Where hops were searched, it then settled, step by step, into any lower minimum that it reaches with its electrons kept, either over less than 0.2 eV or, if that minimum is no hop away, by a way no higher than its lowest hop. Values are for the settled form unless they say otherwise. H was searched throughout one sphere, of radius 3.5 Å about an O, so its forms lie at different places. At +1 it's a hydroxyl. At −1 it was searched as H⁻ on metal, and separately as a hydroxyl beside two electrons that metals trap within 4.2 Å of the H, and a level takes the lower of those in each method unless it says otherwise. That second search mostly began by drawing two metals together as the O between them made way. It had no learned potential, hops or settling, so how fast its form arises is unknown, and charge 0 wasn't started from it. A formation energy has the Fermi level at the conduction edge, counts O from ½O₂ and H from ½H₂ at rest, and has Kumagai and Oba's correction for a charge's images. A level (q/q′) is the Fermi level at which those charges tie. Levels are counted from the same method's conduction edge in the perfect cell, with its atoms at rest, so a negative one is in the gap and a positive one in the band. That edge is at Γ, from a 2×2×2 mesh. Electrons that spread over more than a quarter of the atoms are the band's, and give no value. Atoms' shares and charges, lengths and harmonic wavenumbers are r²SCAN's. A free energy adds the ideal gas and three modes for each atom that comes or goes, and no other change in the film's vibrations or edges. To see whether the glass itself had relaxed, each full shell's form was undone, with any missing O put back in the best of up to 25 holes. A form one hop away wasn't, and may include such a gain. It's the end of one of the lowest few hops, and others may end lower. In, Ga and Zn count as bonded to O within 2.65, 2.35 and 2.5 Å, and to H within 2.45, 2.2 and 2.25. A bond to O is broken or made if it passes that by 0.15 Å on both sides. Coordinates are in Å from the O, the vacant site, the H or the middle of two H.", "film's_making": "The film is modelled by 8 cubic, periodic and stoichiometric cells of 168 atoms, with no surface and no hydrogen of their own. A learned potential cooled each from a melt, at 10 K/ps from 1,900 to 700 K, at no pressure. r²SCAN relaxed the cells to zero pressure, though a cube keeps a shear stress of about 1 GPa, and aged them: it put a vacancy (neutral, and +2) or a proton at each O, or a hydride beside each metal atom, relaxed, undid that and relaxed again, and kept any form that was over 0.04 eV lower with no O–O or metal–metal bond. A wider search can still find lower ones. A sputtered or ALD film isn't made so, and its structure may differ.", "known_errors": "At 34 sites r²SCAN's search was repeated with twice the effort and another seed. Of their 60 forms, 49 kept their energy within 0.05 eV. Seven came out lower, by up to 0.4 eV (about 30% of r²SCAN's gap), and four higher, by up to 0.75. Forms in five compositions were relaxed again in cells eight times as large, in r²SCAN at the lower cutoff and with no new search. Some bare vacancies then gave their electrons to the band, and fell by 0.4 to 1.5 eV (30% of r²SCAN's gap or more), so the small cell can hold forms that a film wouldn't. They were all three neutral ones whose filled level lay within 0.3 eV of the conduction edge, three of 13 from there to 0.7, and seven of nine at +1 within 0.6, but none of 13 deeper forms. With electrons kept at the defect, 39 levels moved by 0.05 eV (root mean square; 4% of that gap), and 81 formation energies by 0.06, but 20 others, in which more than five atoms move over 0.5 Å, by 0.18 (15%). At the same structures, 16 r²SCAN levels differed in VASP by 0.04 eV, and 40 formation energies by 0.07 (root mean squares; 3 and 5% of the gap). From each method's conduction edge, 29 levels lay on average 0.57 eV higher in r²SCAN than in the RPA with G₀W₀'s edge, and 0.40 higher in HSE06 (19 and 14% of G₀W₀'s gap). DD-PBE0's and HISS's differed from the RPA's by 2 and 5% of it (root mean squares), though their gaps are 17% wider. Those tests were made before the hydroxyl was searched at −1. With about twice the starts its energy stayed within 0.05 eV at 17 of 24 sites, fell at six, by up to 0.3 eV (about 25% of r²SCAN's gap), and rose at one, by 0.4. A site then also starts from the whole cell's other minima, which lowered about one in eight, by a median of 0.3 eV and up to 1.2. Others may be missed by as much. In cells eight times as large, 20 forms with two electrons trapped beside one H were relaxed again too. Five of the nine whose filled level lay over r²SCAN's conduction edge or within 0.3 eV of it gave them to the band, but none of 11 deeper ones. With their electrons kept, their levels moved by 0.05 eV (root mean square; 3% of r²SCAN's gap). With the hydroxyl, 13 r²SCAN levels differed in VASP by 0.02 eV (2% of the gap), and 11 lay on average 0.57 eV over the RPA's, HSE06's 0.36 over, DD-PBE0's 0.04 under and HISS's 0.06 over (19, 12, 1 and 2% of G₀W₀'s gap). The correction for images puts its whole charge at the H, which by a model of two point charges lowers its level by about 0.02 eV.", "lab_check": "We found no measured thermodynamic level or formation energy of this defect in an amorphous film, so those and their trends with composition are unchecked. r²SCAN and HSE06 make H a shallow donor in crystalline ZnO, In₂O₃ and β-Ga₂O₃, as H or muonium is observed to be, while DD-PBE0 and HISS put its (+1/−1) level 0.3 eV under β-Ga₂O₃'s conduction edge. In dense amorphous InGaZnO₄ each method makes the lowest H⁺ stabler than the lowest H⁻ up to the conduction edge, in all eight cells, and in HSE06 no neutral atom was stable at any of 58 sites, as measured carriers and muons imply. A hydroxyl beside two trapped electrons, which was searched after that check, is stabler than the cell's lowest H⁺ at the edge in one of them in DD-PBE0 and HISS, and in none in r²SCAN or HSE06. With no bar set, H⁻'s filled level there (at the 50 or so sites where it stood out from the valence band) was on average 27% shallower in HSE06 than a measured state that grows with H but may be OH's, and 3 to 6% deeper in HISS and DD-PBE0. Five of hydrogen's harmonic wavenumbers in crystalline ZnO and In₂O₃ were 5.3% from measured ones in r²SCAN (root mean square, with the stretches' anharmonicity taken out), which just misses our bar of 5%. HSE06's gap of amorphous InGaZnO₄ is 21% under measured ones, and DD-PBE0's and HISS's are 8 to 9% over.", "cell": {"atoms": "In24 Ga24 Zn24 O96", "side_Å": 12.75, "film's_density_g/cm³": 5.84}, "site": "cell 6, site 131, an O that was chosen at random, apart from its cell's others", "cell's_gap_eV": {"r²SCAN": 1.39, "HSE06": 2.47, "DD-PBE0": 3.43, "HISS": 3.43, "HSE06, relaxed": 2.52}, "calculated_static_permittivity_in_the_correction": 13.1, "charges": [{"charge": "+1", "starting_structures": "55, of which 15 went to another place or bonding", "hydrogen_is": "a hydroxyl", "hydrogen": [{"nearest_O_Å": 0.971, "next_O_Å": 2.33, "between_those_O_Å": 3.04, "nearest_O's_metals": "Ga at 2.01 Å (5 O), Zn at 2.01 Å (4 O), Zn at 2.10 Å (5 O)", "Bader_charge_e": 0.59}], "from_the_chosen_site_Å": 2.85, "film's_change": {"furthest_move": "O by 0.81 Å", "move_over_0.5_Å": "3 O and 2 Zn", "bonds_broken": "1 Ga–O and 1 Zn–O", "bonds_made": "1 Zn–O"}, "atoms_within_3.5_Å_xyz": "H 0.00 0.00 0.00; O -0.97 -0.04 0.08; O 1.51 -1.77 -0.16; O 0.28 -0.61 -2.25; Ga -1.37 -1.11 -1.56; Zn -1.40 1.59 1.18; Zn -1.31 -1.67 1.35; O 2.04 1.54 -0.13; O 0.06 -0.98 2.57; Zn 1.83 -1.33 1.68; Ga 2.21 -0.84 -1.67; O 0.19 1.89 2.26; O -1.54 -2.62 -0.46; Ga 1.99 1.62 1.70; O -1.79 2.75 -0.25; O -2.88 0.10 -1.86", "H's_wavenumbers_cm⁻¹": [3650, 978, 655], "formation_energy_eV": {"r²SCAN": -0.94, "HSE06": -0.71, "DD-PBE0": -0.32, "HISS": -0.39, "HSE06, relaxed": -0.69}, "of_which_the_images'_correction_in_r²SCAN_eV": 0.09, "to_add_for_a_free_energy_eV": {"for its H, against 0.05 bar of H₂": {"100 °C": 0.44}}}, {"charge": "0", "searched_without": "any start from the hydroxyl beside trapped electrons, which with one electron may be a form too, and the lowest", "starting_structures": "2, of which 2 gave electrons to the conduction band", "no_form": "r²SCAN found none here, and the hybrids weren't tried."}, {"charge": "−1", "searched_as": "H⁻ on metal", "starting_structures": "45, of which 6 went to another place or bonding and 10 gave electrons to the conduction band", "hydrogen_is": "H on metal", "hydrogen": [{"nearest_O_Å": 2.527, "its_metals": "Zn at 1.71 Å (4 O), In at 1.93 Å (6 O)", "Bader_charge_e": -0.45}], "from_the_chosen_site_Å": 2.61, "film's_change": {"furthest_move": "O by 0.50 Å"}, "atoms_within_3.5_Å_xyz": "H 0.00 0.00 0.00; Zn -0.99 1.14 -0.79; In 1.39 -0.86 1.02; Zn -1.29 0.79 1.83; O -2.52 0.11 0.16; O -0.46 -1.03 2.35; O 1.97 -1.27 -1.21; O 0.67 2.30 -1.19; O 2.36 1.00 0.86; O -1.10 -2.25 -1.42; O -1.22 2.50 0.79; In 2.56 1.14 -1.22; O 0.69 -3.05 1.01", "H's_wavenumbers_cm⁻¹": [1562, 815, 584], "highest_filled_Kohn–Sham_level_with_over_8%_on_H,_where_near_or_over_the_valence_edge_eV": {"r²SCAN": -0.97, "HSE06": -1.9, "DD-PBE0": -2.81, "HISS": -2.7, "HSE06, relaxed": -1.95}, "formation_energy_eV": {"r²SCAN": 1.0, "HSE06": 0.88, "DD-PBE0": 0.47, "HISS": 0.51, "HSE06, relaxed": 0.84}, "of_which_the_images'_correction_in_r²SCAN_eV": 0.12, "to_add_for_a_free_energy_eV": {"for its H, against 0.05 bar of H₂": {"100 °C": 0.3, "250 °C": 0.42}}}, {"charge": "−1", "searched_as": "a hydroxyl beside two trapped electrons", "starting_structures": "97, of which 47 gave electrons to the conduction band, 14 went to another place or bonding and 4 trapped their charge elsewhere in the film", "hydrogen_is": "a hydroxyl", "hydrogen": [{"nearest_O_Å": 0.989, "next_O_Å": 1.7, "between_those_O_Å": 2.67, "nearest_O's_metals": "Zn at 1.92 Å (3 O), Zn at 2.15 Å (5 O), In at 2.18 Å (7 O)", "Bader_charge_e": 0.62}], "trapped_electrons": {"of_the_highest_filled_level": "Zn with 3 O has 20% (and gains 0.48 e), Ga with 4 O has 19% (and gains 0.65 e)", "closest_of_those_metals": "Zn–Ga at 2.41 Å, against 3.37 in the perfect film"}, "from_the_chosen_site_Å": 3.16, "film's_change": {"furthest_move": "O by 2.50 Å", "move_over_0.5_Å": "2 O, 2 Zn and 1 In", "bonds_broken": "2 In–O, 1 Ga–O and 3 Zn–O", "bonds_made": "3 In–O, 1 Ga–O and 1 Zn–O"}, "atoms_within_3.5_Å_xyz": "H 0.00 0.00 0.00; O 0.45 0.73 0.49; O -0.55 -1.46 -0.66; Zn 0.15 2.44 -0.34; O -2.24 0.77 0.80; Zn -0.86 1.29 2.11; In 2.00 -0.17 1.73; O 2.62 -0.71 -0.44; In -2.59 -1.14 0.04; Ga -0.61 -1.32 -2.49; In 1.30 -2.57 -0.45; O 0.08 -0.27 3.03; O -1.36 2.13 -1.89; O 1.25 -2.34 1.76; O 0.37 0.11 -3.26; O -2.59 -0.55 -2.14; Ga -0.30 -2.07 2.72; Zn 2.33 -0.46 -2.53; O -1.90 -2.28 1.79", "H's_wavenumbers_cm⁻¹": [3205, 1138, 919], "trapped_electrons'_Kohn–Sham_level_eV": {"r²SCAN": -0.35, "HSE06": -0.97, "DD-PBE0": -1.82, "HISS": -1.54, "HSE06, relaxed": -1.01}, "formation_energy_eV": {"r²SCAN": 1.22, "HSE06": 1.04, "DD-PBE0": 0.66, "HISS": 0.83, "HSE06, relaxed": 0.99}, "of_which_the_images'_correction_in_r²SCAN_eV": 0.11, "to_add_for_a_free_energy_eV": {"for its H, against 0.05 bar of H₂": {"100 °C": 0.44}}, "relaxed_at_+1,_in_r²SCAN_at_the_lower_cutoff": {"over_the_form_given_at_+1_eV": 0.38, "film's_furthest_atom_from_its_first_place_Å": 2.55}}], "level_(+1/−1)_from_the_conduction_edge_eV": {"r²SCAN": 0.97, "HSE06": 0.79, "DD-PBE0": 0.4, "HISS": 0.45, "HSE06, relaxed": 0.76}, "that_level_with_each_form_at_−1_eV": {"searched as H⁻ on metal": {"r²SCAN": 0.97, "HSE06": 0.79, "DD-PBE0": 0.4, "HISS": 0.45, "HSE06, relaxed": 0.76}, "searched as a hydroxyl beside two trapped electrons": {"r²SCAN": 1.08, "HSE06": 0.88, "DD-PBE0": 0.49, "HISS": 0.61, "HSE06, relaxed": 0.84}}, "stable_charge_at_the_conduction_edge,_before_any_hop": {"r²SCAN": "+1", "HSE06": "+1", "DD-PBE0": "+1", "HISS": "+1", "HSE06, relaxed": "+1"}, "those_methods_agree_on_it": true, "notes": ["In the second form at −1, the film doesn't go back once the defect is undone, but in r²SCAN stays 1.16 eV over where it began."], "note_on_the_runs": "A run of rough relaxations has up to four, with the time of all and the steps of the longest.", "run_times": ["rough r²SCAN relaxations of a search, in our DFT code, 29 runs (168 to 169 atoms): 50 to 402 s each on 8 vCPUs (AMD EPYC).", "rough r²SCAN relaxations of a search, in our DFT code, 29 runs (168 to 169 atoms): 53 to 2,453 s each on 4 vCPUs (AMD EPYC, Intel Xeon).", "relaxations with a learned potential, and not DFT, 2 runs (169 atoms): 4 to 7 s each on one shared H100.", "r²SCAN relaxation and single point, in our DFT code, 4 runs (168 to 169 atoms): 211 to 804 s each on 8 vCPUs (AMD EPYC, Intel Xeon).", "single points in HSE06, DD-PBE0, HISS, with the search for lower states, in our DFT code, 3 runs (168 to 169 atoms): 37 to 39 s each on one H200.", "HSE06 relaxation and single point, in our DFT code, 3 runs (168 to 169 atoms): 20 to 24 s each on one H200.", "r²SCAN force constants by finite differences, in our DFT code, 3 runs (169 atoms): 270 to 789 s each on 8 vCPUs (AMD EPYC, Intel Xeon).", "the molecule H₂ in each method, in our DFT code (2 atoms): 114 s on 8 vCPUs (AMD EPYC).", "single points in HSE06, DD-PBE0, HISS, with the search for lower states, in our DFT code (169 atoms): 54 s on one H100.", "HSE06 relaxation and single point, in our DFT code (169 atoms): 24 s on one H100.", "r²SCAN relaxation and single point, in our DFT code (168 atoms): 17 s on one H100.", "single points in r²SCAN, HSE06, DD-PBE0, HISS, with the search for lower states, in our DFT code (168 atoms): 146 s on one H100.", "single points in HSE06, with the search for lower states, in our DFT code (168 atoms): 40 s on one H100."]}